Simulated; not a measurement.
{"title": "The binding of Co–C pairs in CuAl₂", "host": {"structure": "the θ phase", "space_group": "I4/mcm (140)", "sites_in_the_supercell": 96, "its_shortest_side_Å": 12.0}, "method": "Plane-wave PAW DFT in VASP 6.6.1, at 0 K and with no zero-point energy, in one periodic supercell of the ideal crystal. The learned potential PET-MAD proposed starts, and r²SCAN relaxed them. PBEsol and RPBE are single points on those structures, scaled to each one's own volume, and might themselves prefer others. All three share r²SCAN's corrections for a denser k-mesh and for elastic images. Relaxations were at a fixed lattice, at 420 eV on a 2×2×2 shifted mesh. The pairs' began shaken, and any symmetry that they nearly ended with was then made exact. The guests' values are from final single points at 500 eV, on a 4×4×4 shifted mesh, with Gaussian smearing of 0.2 eV extrapolated to none. The denser mesh is 6×6×6 shifted, with r²SCAN's density held, so VASP warns of its stress and forces, which aren't used. The ratios of the host's axes are r²SCAN's in our DFT code, another code. The potential relaxed 33 placings of the pair, and r²SCAN 4 of those: the nearest few, and the potential's lowest. So a lower form, or a bound one further apart, can have been missed. Sites are compared without the correction for images, in the limit where the host is rich in Al, and another composition can favour another site. Alone, Co was relaxed with spin. No lone moment over 0.15 μB lasted, so the pairs were first relaxed without spin, and their final points started with moments of one sign. A run with spin began with a few cycles of PBEsol+U, which aren't meant to converge, so that its moments started full. No value has a U.", "definitions": "A binding energy is the total energy of the two lone guests' cells, less that of the pair's cell and the perfect one, so it's positive where they attract. It's corrected for each cell's elastic energy with its periodic images, by point dipoles in an anisotropic continuum, from r²SCAN's stresses and stiffness in all three methods. Each guest is on the site that r²SCAN found lowest for it alone, of those listed as tried, and may shift in a pair. Only the lowest place of each sort is given, and another, such as a second kind of void, can lie within 0.03 eV. The host lacks only the atoms that the guests replace. No further vacancy, antisite or third guest takes part, and nothing precipitates, though any of those may lie far lower. Spins are collinear, with no spin–orbit coupling. A relaxation volume is that by which the free crystal would swell, and a moment is that in the atom's own sphere. A guest's neighbours are the host's atoms up to 0.35 Å beyond its nearest. A lone guest's offset of under 0.1 Å from its site may only be left from a shaken start.", "lab_check": "Pairs in compounds haven't been checked against measurements.", "known_errors": "The cell's size is probably the largest error. Going from 108 to 256 atoms moved r²SCAN's binding energy of the closest pair by 0.004 eV (2%) for Al–Al in Cu and 0.005 (10%) for Cu–Cu in Al, but by 0.08 (48%) for Ti–O in Al, whose greatest fell by 0.06 (60%). So one of under about 0.1 eV may be the cell's, even where the methods agree. Relaxing at the coarser settings can leave 0.02 eV, which is 20% of a weak binding of 0.1 eV. In five cases, denser meshes moved r²SCAN's by up to 0.024 eV (at most 14% of a case's largest), and the other two methods', with the shared correction, by up to 0.04 (at most 42%). In two, a higher cutoff with harder datasets moved them by up to 0.008 eV (5%). Those tests moved a lone guest's relaxation volume by up to 1.3 Å³ (20%). A harder search with the same potential, from another seed, found no lower pair in 6 of 6 cases. All these tests were in Al or Cu, but for one of the self-consistent mesh in Mo. Halving the smearing moves a binding energy by 0.005 eV on average (5% of a weak one), and by up to 0.025. No second code has repeated these values.", "host's_volume_per_atom_Å³": {"r²SCAN": 14.35, "PBEsol": 14.46, "RPBE": 15.27}, "lone_guests_in_r²SCAN": {"Co": {"site": "in place of Cu", "other_sites_tried_eV_above_it": {"in place of Al": 1.8}, "neighbours_Å": "2 Cu at 2.43, 8 Al at 2.47", "off_its_site_Å": 0.0, "Bader_charge": -3.19, "moment_μB": 0.0, "relaxation_volume_Å³": -3.3, "principal_elastic_dipoles_eV": [-2.7, -2.2, -2.2]}, "C": {"site": "between the sites", "other_sites_tried_eV_above_it": {"off-centre in a vacancy of Al": 1.33, "off-centre in a vacancy of Cu": 1.42}, "neighbours_Å": "4 Al at 1.96", "Bader_charge": -2.62, "relaxation_volume_Å³": 7.5, "principal_elastic_dipoles_eV": [4.5, 4.5, 7.0]}}, "pairs": [{"distance_Å": 2.28, "binding_energy_eV": {"r²SCAN": 0.044, "PBEsol": 0.067, "RPBE": -0.027}, "of_which_the_corrections_eV": {"for_images": 0.011, "to_the_densest_mesh": 0.038}, "r²SCAN": {"shared_neighbours": 2, "change_in_relaxation_volume_Å³": -2.0, "host's_largest_move_Å": 0.36, "Co": {"neighbours_Å": "2 Al at 2.47, 2 Cu at 2.48, 2 Al at 2.48, 2 Al at 2.54, 2 Al at 2.57", "off_its_site_Å": 0.19, "Bader_charge": -2.3, "moment_μB": 0.0}, "C": {"neighbours_Å": "2 Al at 1.94, 2 Al at 2.05", "Bader_charge": -2.63, "moment_μB": 0.0}}}, {"distance_Å": 3.4, "binding_energy_eV": {"r²SCAN": -0.092, "PBEsol": -0.069, "RPBE": -0.104}, "of_which_the_corrections_eV": {"for_images": -0.002, "to_the_densest_mesh": 0.028}, "r²SCAN": {"shared_neighbours": 2, "change_in_relaxation_volume_Å³": -0.9, "host's_largest_move_Å": 0.3, "Co": {"neighbours_Å": "2 Cu at 2.42, 4 Al at 2.47, 2 Al at 2.49, 2 Al at 2.50", "off_its_site_Å": 0.01, "Bader_charge": -3.08, "moment_μB": 0.0}, "C": {"neighbours_Å": "2 Al at 1.93, 2 Al at 2.03", "Bader_charge": -2.62, "moment_μB": 0.0}}}, {"distance_Å": 3.87, "binding_energy_eV": {"r²SCAN": 0.055, "PBEsol": 0.062, "RPBE": 0.058}, "of_which_the_corrections_eV": {"for_images": -0.007, "to_the_densest_mesh": 0.027}, "r²SCAN": {"shared_neighbours": 1, "change_in_relaxation_volume_Å³": -0.3, "host's_largest_move_Å": 0.22, "Co": {"neighbours_Å": "1 Al at 2.39, 1 Cu at 2.43, 1 Cu at 2.44, 1 Al at 2.46, 2 Al at 2.47, 3 Al at 2.48, 1 Al at 2.51", "off_its_site_Å": 0.02, "Bader_charge": -3.3, "moment_μB": 0.0}, "C": {"neighbours_Å": "1 Al at 1.95, 1 Al at 1.96, 1 Al at 1.97, 1 Al at 1.98", "Bader_charge": -2.62, "moment_μB": 0.0}}}, {"distance_Å": 5.71, "binding_energy_eV": {"r²SCAN": -0.009, "PBEsol": 0.002, "RPBE": 0.007}, "of_which_the_corrections_eV": {"for_images": -0.006, "to_the_densest_mesh": 0.02}, "r²SCAN": {"shared_neighbours": 0, "change_in_relaxation_volume_Å³": 0.0, "host's_largest_move_Å": 0.2, "Co": {"neighbours_Å": "1 Cu at 2.42, 1 Cu at 2.44, 2 Al at 2.46, 6 Al at 2.47", "off_its_site_Å": 0.02, "Bader_charge": -3.24, "moment_μB": 0.0}, "C": {"neighbours_Å": "1 Al at 1.95, 2 Al at 1.96, 1 Al at 1.97", "Bader_charge": -2.62, "moment_μB": 0.0}}}], "greatest_binding_energy_of_these_eV": {"r²SCAN": 0.055, "PBEsol": 0.067, "RPBE": 0.058}, "the_methods'_agreement": {"the_closest_form": "attracts in r²SCAN and PBEsol; repels in RPBE", "each_method's_lowest_form": "attracts in r²SCAN, PBEsol and RPBE", "methods_that_prefer_another_form_than_r²SCAN's_by_over_0.02_eV": "none"}, "pairing_constant": {"about": "The number of pairs over the product of the lone guests' numbers, all three counted per host atom, in a dilute solution at equilibrium. It's summed over the listed forms that bind, each by its number of orientations, and has no vibrational or magnetic entropy, so it's good only to an order of magnitude at best. It's less sure where a lone guest rattles on its site, as F does in Cu, whose 24 orientations could as well count as one. The guests may not move fast enough to reach it.", "log10_at_100_°C": {"r²SCAN": 2.3, "PBEsol": 2.5, "RPBE": 2.2}, "log10_at_400_°C": {"r²SCAN": 1.9, "PBEsol": 2.1, "RPBE": 2.0}}, "atoms_near_r²SCAN's_lowest_pair_Å": "Co 0.00 0.00 0.00; C 3.01 -0.13 2.42; Al 4.10 -1.07 3.74; Al 1.89 -1.00 1.07; Al 2.00 0.99 3.69; Al 4.03 1.00 1.16; Cu 0.00 -0.01 -2.43; Cu -0.03 -0.01 2.44; Al -0.92 1.97 -1.16; Al 0.87 2.01 1.13; Al -1.98 -0.93 -1.15; Al 1.99 0.90 -1.17; Al -1.99 0.92 1.16; Al -0.92 -1.99 1.17; Al 0.90 -2.01 -1.21; Cu 3.00 -2.99 2.41; Cu 6.06 0.00 2.42; Cu 2.99 3.00 2.40; Al 5.12 -2.12 1.16; Al 0.91 -2.12 3.69; Al 5.12 2.10 3.65", "doubts": ["Some of these results are doubtful; see the notes after them."], "notes_on_the_results": {"doubts": ["At 2.28 Å, the correction to the densest mesh is over half the size of r²SCAN's binding energy, and a denser one could change it again. The methods share that correction, so their agreement doesn't test it."]}, "run_times": ["a reference's energy against its size, by r²SCAN in VASP, 3 runs (4 to 6 atoms): 88 to 1,612 s each on 32 vCPUs (AMD EPYC).", "a reference's energy against its size, by PBEsol in VASP (6 atoms): 805 s on 32 vCPUs (AMD EPYC).", "a reference's energy against its size, by RPBE in VASP (6 atoms): 822 s on 32 vCPUs (AMD EPYC).", "a relaxation by r²SCAN at the quick settings, in VASP, 18 runs (96 to 97 atoms): 474 to 9,982 s each on 32 vCPUs (AMD EPYC, Intel Xeon).", "the strained host, for its stiffness, by r²SCAN in VASP, 6 runs (6 atoms): 891 to 1,284 s each on 32 vCPUs (AMD EPYC).", "tests of the perfect cell for a distortion and a moment, by r²SCAN in VASP (96 atoms): 3,405 s on 32 vCPUs (Intel Xeon).", "a single point by r²SCAN at the final settings, and on a denser mesh with its density held, in VASP, 12 runs (96 to 97 atoms): 1,790 to 66,127 s each on 32 vCPUs (AMD EPYC, Intel Xeon).", "a search with the learned potential PET-MAD, 9 runs: 29 to 254 s each on 8 vCPUs (AMD EPYC, AMD EPYC 9755, Intel Xeon).", "a single point at the final settings, in VASP, with no result as it passed its time limit: 57,604 s on 32 vCPUs (AMD EPYC).", "a single point by PBEsol at the final settings, in VASP, 7 runs (96 to 97 atoms): 470 to 2,632 s each on 32 vCPUs (AMD EPYC, Intel Xeon).", "a single point by RPBE at the final settings, in VASP, 7 runs (96 to 97 atoms): 764 to 2,323 s each on 32 vCPUs (AMD EPYC, Intel Xeon)."]}